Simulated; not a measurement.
{"property": "capture of carriers at a defect's level", "host": "α-quartz SiO₂", "formula": "SiO2", "space_group": "P3_221", "defect": "Al on a site of Si next to B on a site of Si", "symbol": "Al_Si–B_Si", "level": "(-1/-2)", "series": ["Capture at the levels of Al_Si–B_Si in α-quartz SiO₂", "Capture at the (-1/-2) level of Al_Si in α-quartz SiO₂, alone and with a neighbouring defect", "Capture at the (-1/-2) level of B_Si in α-quartz SiO₂, alone and with a neighbouring defect"], "method": "Every value is calculated by DFT, and not measured, in our plane-wave PAW DFT code. Each is under its method's name: the screened hybrid HSE06; DD-r²SCAN, which is r²SCAN with a share of 1/ε∞ = 0.417 of unscreened exact exchange; the middle-range hybrid HISS; or plain r²SCAN, whose gap is too narrow. The cell has 144 sites, on r²SCAN's lattice, with one mean-value k-point and smooth cutoffs centred on 510 eV (HSE06 and HISS) and 540 eV (DD-r²SCAN and r²SCAN). Each charge's start came from a search of many sites, shapes and spins in r²SCAN and HSE06, on an earlier build. HSE06 relaxed those starts. To find two states that a downhill path joins, one charge's structure is then given the other charge and relaxed. Each method relaxed both states at those spins, and followed each along the line through the minima, with closed shells kept unpolarised. Lower electronic states were searched for at both minima's structures, and not at the other points. The points take a looser SCF tolerance than the default, which moved a test's energy by under 0.2 meV. Where the carrier leaves its orbital on the defect, the difference of the two curves is extended as a straight line. Levels have Kumagai and Oba's correction (Phys. Rev. B 89, 195205), and count from that method's own band edges. The ions beyond the cell are added, as a second vibration that a point charge displaces, to the relaxation energies, Huang–Rhys factors, light, barriers and cross-sections. Cross-sections follow Alkauskas, Yan and Van de Walle (Phys. Rev. B 90, 075202), on each method's anharmonic curves. All take HSE06's electron–phonon coupling with the bands within 26 meV of the edge, uncorrected for the cell's charge, and a point charge's Sommerfeld factor at HSE06's harmonic mean mass. That analysis is by our own code. There is no spin–orbit coupling, dispersion term, vibrational entropy or narrowing of the gap by vibrations.", "lab_check": {"result": "This kind missed most of the marks that were set before it was compared with measurements. Only its levels passed. The figures are HSE06's, mostly for Si, Ge and GaN, and no gate oxide or silicon nitride was checked.", "levels": "Passed in HSE06 and DD-r²SCAN, and missed in the other two. 55 of 57 were found, and missed by 0.13 eV on average (10% of the gap), and by up to 0.67. DD-r²SCAN's missed by 0.13, HISS's by 0.18 and r²SCAN's by 0.28. Differences within a host missed by 0.14 eV, which is 90% of their mean size, though those over 0.2 eV had the right sign in 93% of pairs. The only three in oxides (Ga₂O₃ and ZnO) were all about 0.4 eV too shallow (34 to 71% of their depth). HSE06's gaps of GaN and AlN are 8% too narrow, and the other hybrids' 5 to 16% too wide. Oxides' gaps may be further off.", "relaxation_energies": "Missed. 20 were too large by 0.17 eV on average (53% of the measured mean), as an offset and not a factor, and the other hybrids' were larger still. In GaN about 0.07 eV of that comes from how the measured ones are defined. Changes within a host were good to 28%, and those over 0.1 eV had the right sign in 96% of pairs. Ten phonon energies were 37% too low, largely as they leave out the ions beyond the cell.", "light": "Missed. All 16 energies were too low, by 0.45 eV on average (17%; DD-r²SCAN's missed by 12% and HISS's by 11%) and by up to 1.3 in ZnO, though changes over 0.2 eV within a host all had the right sign. Ten widths in GaN were within 11% on average, but their order was unreliable.", "cross_sections": "Missed badly. 30 of 44 got a value. The 16 that release under three times their relaxation energy were off by a median factor of 10, and by up to 10⁵. The other 14 were off by a median factor of about 6,000, and by up to 10¹⁰ or more, nearly all too low, as were all 7 at attractive centres.", "barriers": "Missed. The cross-sections' own had a value for only 11, which missed by 0.02 eV on average, or as much as their size. Of the 16 classical barriers on the curves, 8 were under 0.1 eV, and the rest were 0.12 to 2.3 eV. So a high barrier or a small cross-section here doesn't show that the real capture is slow."}, "known_error": "A random sample, of 69 levels of 25 defects, was repeated in HSE06 in a cell about twice as large, at one k-point. In gaps over 2 eV the levels moved by 0.3% of the gap on average, the relaxation energies by 1.5% of their mean and the barriers by 5% of theirs. In narrower gaps those were 1.3%, 7% and 27%, the last mostly in a few cases. Cross-sections typically moved under twofold, but at worst by over 10⁵ (in Ge). By the later, fuller set of those repeats, about one in nine distances between the minima, and one in seven Huang–Rhys factors, moved by 10% or more. Searching 26 crossings in all coordinates changed their barriers by about 20% of their mean, and lowered 5 by over 0.1 eV. In a small cell, VASP's HSE06 repeated 172 sums of the two relaxation energies to 0.3% of their mean in the wider gaps, and to 0.5% in the narrower. In one more it ended in another electronic state, and was 55% higher. A barrier that rests on an extended curve is rough. Searching 61 defects again, with three times the random moves, found a lower state at 7 of their 183 stable charges (4%).", "definitions": "Q is the mass-weighted distance along the straight line from the higher charge's minimum (x = 0) to the lower's (x = 1). A charge's relaxation energy is its energy at the other's structure above its own minimum. Its phonon energy is from the cell's curvature along Q about that minimum, and its Huang–Rhys factor counts the phonons in its relaxation. A barrier on the curves is the least classical energy at which the two states meet, with the carrier at its band's edge. Tunnelling or a crossing off the line can make a real activation energy far lower, and a repulsive centre's field adds to it. Marcus's is (released − λ)²/4λ, for the mean relaxation energy λ, where the two are within twofold. A capture is inverted if it releases more than the final charge's relaxation energy. Light's energies are vertical ones, between the level and that band's edge. They're given where they lie in the gap and both charges keep the carrier on the defect, and don't show that it glows. A width is at half height, for a Gaussian. It takes one vibration along the line for all those in the cell, and so is narrower than they would give wherever soft and stiff ones both take part. A cross-section is for direct capture by many phonons alone, into one final structure, and is the coefficient over √(3kT/m), with the density-of-states mass. It leaves out capture through excited or hydrogen-like states, other vibrations, Auger capture and light, so a real one can be far larger. The carrier is taken to be in its band, though many oxides trap holes by themselves. A host's atom between the sites, with an empty site beside it, has sometimes just swung aside by about 1 Å, with its bonds whole. A small v is a vacancy.", "notes_with_values_in_HSE06_unless_they_name_another_method": ["Some of these results are doubtful; see the notes after them."], "band_gap_eV": {"HSE06": 7.82, "DD-r²SCAN": 10.58, "HISS": 8.97, "r²SCAN": 6.61}, "level_above_valence_band_eV": {"HSE06": 3.63, "DD-r²SCAN": 5.53, "HISS": 4.34, "r²SCAN": 2.81}, "distance_between_the_minima_u½Å": {"HSE06": 1.87, "DD-r²SCAN": 1.98, "HISS": 1.94, "r²SCAN": 1.78}, "longest_move_of_an_atom_Å": {"HSE06": 0.17, "DD-r²SCAN": 0.17, "HISS": 0.17, "r²SCAN": 0.16}, "part_of_each_relaxation_energy_from_ions_beyond_the_cell_eV": 0.33, "states": [{"charge": -1, "net_spin_μB": 1, "structure_in_HSE06": "One Al lies on a 4-fold site of Si, with 4 O at 1.71 to 1.84 Å. One B lies on a 4-fold site of Si, with 4 O at 1.43 to 1.53 Å. Those two atoms are 3.15 Å apart.", "relaxation_energy_eV": {"HSE06": 1.25, "DD-r²SCAN": 1.59, "HISS": 1.52, "r²SCAN": 0.96}, "phonon_energy_meV": {"HSE06": 47, "DD-r²SCAN": 49, "HISS": 49, "r²SCAN": 43}, "Huang_Rhys_factor": {"HSE06": 22.0, "DD-r²SCAN": 29.0, "HISS": 27.0, "r²SCAN": 18.0}}, {"charge": -2, "net_spin_μB": 0, "structure_in_HSE06": "One Al lies on a 4-fold site of Si, with 4 O at 1.70 to 1.75 Å. One B lies on a 4-fold site of Si, with 4 O at 1.40 to 1.50 Å. Those two atoms are 2.90 Å apart.", "relaxation_energy_eV": {"HSE06": 1.5, "DD-r²SCAN": 1.73, "HISS": 1.68, "r²SCAN": 1.27}, "phonon_energy_meV": {"HSE06": 56, "DD-r²SCAN": 60, "HISS": 59, "r²SCAN": 52}, "Huang_Rhys_factor": {"HSE06": 23.0, "DD-r²SCAN": 26.0, "HISS": 25.0, "r²SCAN": 21.0}}], "electron_capture": {"reaction": "Al_Si–B_Si(-1) + e⁻ → Al_Si–B_Si(-2)", "centre": "repulsive", "energy_released_eV": {"HSE06": 4.2, "DD-r²SCAN": 5.05, "HISS": 4.63, "r²SCAN": 3.79}, "Marcus's_barrier_eV": {"HSE06": 1.45, "DD-r²SCAN": 1.73, "HISS": 1.44, "r²SCAN": 1.6}, "emitted_light_eV": {"HSE06": 2.7, "DD-r²SCAN": 3.32, "HISS": 2.95, "r²SCAN": 2.52}, "its_width_at_0_K_eV": {"HSE06": 0.75, "DD-r²SCAN": 0.79, "HISS": 0.79, "r²SCAN": 0.71}, "absorbed_light_that_frees_the_carrier_eV": {"HSE06": 5.44, "DD-r²SCAN": 6.64, "HISS": 6.15, "r²SCAN": 4.76}, "doubts_on_the_cross_section": "A point charge overstates the repulsion of so heavy or weakly screened a carrier.", "direct_multiphonon_cross_section_at_300_K_cm²": {"HSE06": "under 1e-24", "DD-r²SCAN": "under 1e-24", "HISS": "under 1e-24", "r²SCAN": "under 1e-24"}, "in_HSE06": {"coupling_eV_per_u½Å": 0.023, "coupling_taken_at": "Al_Si–B_Si(-2)", "Sommerfeld_factor_at_300_K": 3.5e-05}}, "hole_capture": {"reaction": "Al_Si–B_Si(-2) + h⁺ → Al_Si–B_Si(-1)", "centre": "attractive", "energy_released_eV": {"HSE06": 3.63, "DD-r²SCAN": 5.53, "HISS": 4.34, "r²SCAN": 2.81}, "barrier_rests_on_an_extended_curve_in": "HSE06, DD-r²SCAN, HISS and r²SCAN", "barrier_on_the_curves_eV": {"DD-r²SCAN": "over 2.5"}, "Marcus's_barrier_eV": {"HSE06": 0.93, "DD-r²SCAN": 2.25, "HISS": 1.17, "r²SCAN": 0.64}, "emitted_light_eV": {"HSE06": 2.38, "DD-r²SCAN": 3.94, "HISS": 2.82, "r²SCAN": 1.85}, "its_width_at_0_K_eV": {"HSE06": 0.64, "DD-r²SCAN": 0.76, "HISS": 0.73, "r²SCAN": 0.57}, "absorbed_light_that_frees_the_carrier_eV": {"HSE06": 5.12, "DD-r²SCAN": 7.26, "HISS": 6.03, "r²SCAN": 4.08}, "doubts_on_the_cross_section": "With the coupling at Al_Si–B_Si(-2) instead, HSE06 gives 4.6e-23 cm². An attractive centre often captures much faster through its hydrogen-like states.", "direct_multiphonon_cross_section_at_300_K_cm²": {"HSE06": 1.7e-21, "DD-r²SCAN": "under 1e-24", "HISS": 5.6e-23, "r²SCAN": 5.6e-19}, "in_HSE06": {"coupling_eV_per_u½Å": 0.05, "coupling_taken_at": "Al_Si–B_Si(-1)", "Sommerfeld_factor_at_300_K": 130.0, "coefficient_at_300_K_cm³_per_s": 9.9e-15, "cross_section_cm²": {"150 K": 1.8e-21, "450 K": 3.7e-21}, "its_activation_energy_near_300_K_eV": 0.02}}, "agreement_between_methods": {"the_level_lies": {"in the gap's lower half": "HSE06, HISS and r²SCAN", "in the gap's upper half": "DD-r²SCAN"}, "the_lower_barrier_on_the_curves_is": {"the electron's": "HSE06, DD-r²SCAN, HISS and r²SCAN"}, "the_electron's_capture_is": {"inverted": "HSE06, DD-r²SCAN, HISS and r²SCAN"}, "the_hole's_capture_is": {"inverted": "HSE06, DD-r²SCAN, HISS and r²SCAN"}, "range_of_λ_among_the_hybrids_as_percent_of_its_mean": 19}, "atoms_in_HSE06": {"orbital_that_takes_the_carrier": "By Löwdin's projections at x = 0.5 and one k-point, which can make like atoms differ, it has 71% on O4 (mostly p), 10% on O3 (mostly p) and 7% on O2 (mostly p), and 0% on the half of the atoms that is furthest from the defect.", "bonds_and_near_distances_that_change_most_Å_from_-1_to_-2": ["O4–Al1 1.842 → 1.698", "O4–B1 1.533 → 1.397", "O1–B1 1.430 → 1.496", "O3–B1 1.444 → 1.505", "O2–B1 1.437 → 1.497", "O5–Al1 1.705 → 1.751"], "columns": "atom | place at x = 0, in Å from the defect's middle | move to x = 1, in Å | moments at x = 0 and 1, in μB | Bader charges likewise", "nearest_atoms": ["Al1 | -1.27 0.17 -0.91 | 0.15 -0.01 0.03 | 0.02 0.00 | 2.59 2.59", "B1 | 1.27 -0.17 0.91 | -0.05 0.06 -0.10 | 0.02 0.00 | 2.46 2.46", "O4 | 0.39 0.46 -0.18 | 0.05 -0.09 -0.07 | 0.79 0.00 | -0.96 -1.67", "O5 | -1.08 -0.99 -2.14 | -0.12 0.00 -0.06 | 0.02 0.00 | -1.67 -1.68", "O6 | -2.28 -0.37 0.37 | 0.01 -0.03 -0.06 | 0.01 0.00 | -1.67 -1.68", "O7 | -1.84 1.64 -1.60 | 0.04 -0.01 0.02 | 0.00 0.00 | -1.68 -1.68"]}, "curves_in_HSE06": {"columns": "x | Q in u½Å | the cell's energy in eV above its own minimum, of Al_Si–B_Si(-1) | of Al_Si–B_Si(-2). Brackets mark a point that the curve leaves out, as one charge's electrons are changing their state there or before it, and a dash one that wasn't obtained.", "points": ["-1.80 | -3.36 | 2.589 | 7.263", "-1.29 | -2.42 | 1.387 | 5.189", "-0.83 | -1.55 | 0.588 | 3.496", "-0.39 | -0.73 | 0.134 | 2.138", "0.00 | 0.00 | 0.000 | 1.164", "0.25 | 0.47 | 0.057 | 0.676", "0.50 | 0.93 | 0.231 | 0.310", "0.75 | 1.40 | 0.520 | 0.080", "1.00 | 1.87 | 0.914 | 0.000", "1.33 | 2.49 | 1.573 | 0.152", "1.66 | 3.10 | (2.342) | 0.613", "1.98 | 3.70 | – | 1.412", "2.31 | 4.32 | – | 2.612"]}, "host_crystal": {"primitive_cell_Å": ["4.9192 0.0000 0.0000", "-2.4596 4.2602 0.0000", "0.0000 0.0000 5.4160"], "supercell_matrix": [[-2, 1, 0], [-2, -3, 0], [2, 1, 2]], "nearest_image_Å": 13, "means_over_directions_in_r²SCAN": {"optical_permittivity": 2.4, "static_permittivity": 4.5, "mean_longitudinal_optical_phonon_meV": 124}, "masses_of_one_band_and_valley_in_HSE06": {"electron": {"density_of_states": 0.49, "harmonic_mean": 0.49}, "hole": {"density_of_states": 4.2, "harmonic_mean": 3.0}}}, "notes_on_the_results": {"notes_with_values_in_HSE06_unless_they_name_another_method": ["In the search for starts this pair at -2 lay above its separated parts at every Fermi level, so there it isn't bound, and would last only while they can't move.", "A level that involves a strongly relaxed state can depend on the cell. "]}, "run_times": ["HSE06 relaxation and search for lower electronic states in our DFT code, 3 runs (144 atoms): 21 to 27 s each on one H100.", "HSE06 in our DFT code: both charges' relaxations, the points of both curves, and the searches for lower electronic states (144 atoms): 163 s on one H100.", "HSE06 relaxation of the perfect supercell, and band edges in the primitive cell, in our DFT code (144 atoms): 15 s on one H200.", "HSE06 electron–phonon couplings with the band edges in our DFT code (144 atoms): 118 s on one H100.", "DD-r²SCAN in our DFT code: both charges' relaxations, the points of both curves, and the searches for lower electronic states (144 atoms): 205 s on one H100.", "DD-r²SCAN relaxation of the perfect supercell, and band edges in the primitive cell, in our DFT code (144 atoms): 14 s on one H200.", "HISS in our DFT code: both charges' relaxations, the points of both curves, and the searches for lower electronic states (144 atoms): 188 s on one H100.", "HISS relaxation of the perfect supercell, and band edges in the primitive cell, in our DFT code (144 atoms): 24 s on one H200.", "r²SCAN in our DFT code: both charges' relaxations, the points of both curves, and the searches for lower electronic states (144 atoms): 642 s on 32 vCPUs (AMD EPYC 9755).", "r²SCAN relaxation of the perfect supercell, and band edges in the primitive cell, in our DFT code (144 atoms): 10 s on 32 vCPUs (AMD EPYC)."]}